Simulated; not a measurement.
{"formula": "SnSe2", "space_group": "P-3m1", "property": "relaxed structure and ground state", "method": {"name": "revPBE+D3", "program": "dft", "in_general": "The crystal is relaxed with density functional theory in a plane-wave PAW code, using revPBE+D3, with spin. That is revPBE, a GGA functional, with the D3(BJ) correction for dispersion forces. DFT starts from a learned potential's guess (PET-MAD or PET-OMat) where that lies near the starting structure, and from the starting structure too where the guess goes far. A few collinear magnetic orders are tried wherever a moment survives, and the relaxation keeps the starting symmetry unless such an order lowers it. All this is at 0 K, for perfectly ordered crystals, without zero-point energy, spin–orbit coupling or a Hubbard U."}, "values": {"volume_Å3_per_atom": 24.74, "density_g_per_cm3": 6.19, "formation_energy_eV_per_atom": -0.366, "band_gap_eV": 0.23, "least_direct_gap_eV": 0.82, "magnetic_order": "none"}, "structure": {"cell": {"a": 3.825, "c": 5.859}, "sites": [["Sn", "1a", 0, 0, 0], ["Se", "2d", "1/3", "2/3", 0.2719]], "relaxed_in": "revPBE+D3", "starting_structure": "a measured one from the Crystallography Open Database", "before_relaxation": {"space_group": "P-3m1", "cell": {"a": 3.811, "c": 6.136}, "sites": [["Sn", "1a", 0, 0, 0], ["Se", "2d", "1/3", "2/3", 0.249]]}}, "measured": ["Measured at an unlisted temperature: a = 3.811 Å and c = 6.136 Å (Liu and Chang, Journal of Alloys and Compounds, 1992; COD 1548807). The relaxed volume is 3.8% smaller. In the measured cell, the relaxed fractional coordinates put every atom within 0.15 Å of its measured place."], "notes_on_the_results": {"notes": ["Relaxed SnSe₂: space group P-3m1, 3 atoms in the primitive cell, 24.74 Å³ per atom, 6.19 g/cm³", "Neighbours: Sn has 6 Se at 2.72 Å [SnSe₆ octahedron]. Se has 3 Sn at 2.72 Å. The shortest Sn–Sn distance is 3.82 Å.", "The strongest bonds, judged by their lengths, form layers, and the shortest contact between those is Se–Se at 3.47 Å.", "Formation energy: −0.366 eV per atom, from white Sn (space group I4_1/amd; revPBE+D3 puts this form 96 meV per atom lower than grey Sn) and trigonal Se (space group P3_121).", "Magnetism: no moments survive from a start with parallel spins.", "Band gap (revPBE+D3): 0.23 eV, indirect, from a point near k = (0.07, 0.07, 0) to a point near k = (0, 0.41, 0.34). The least direct gap is 0.82 eV, at Γ. Here k is in the reciprocal axes of the conventional cell."]}, "run_times": {"this_calculation": ["revPBE+D3 single point (3 atoms, 144 k-points, spin-polarised): 4 s on 4 vCPUs (AMD EPYC).", "revPBE+D3 relaxation, 3 runs (3 atoms): from 3 s (288 k-points, 2 steps) to 8 s (700 k-points, 6 steps) on 4 vCPUs (AMD EPYC), summing to 16 s.", "revPBE+D3 single point with band energies, 3 runs (3 atoms, 384 k-points): from 3 s (bands at 12 k-points) to 5 s (bands at 192 k-points) on 4 vCPUs (AMD EPYC), summing to 12 s.", "s-dftd3, D3 dispersion energies at several volumes (3 atoms): 1 s on 4 vCPUs (Intel Xeon).", "Together these used 2.2 vCPU-minutes."]}}